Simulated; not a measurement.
{"material": "amorphous SiO₂/largely crystalline HfO₂ with an oxide layer of 75% Ca and 25% Li", "family": "dipole layers between amorphous silica and largely crystalline hafnia", "design": {"dopant": "Ca", "codopant": "Li", "share": 25}, "added_cations_1e14_per_cm2": {"Ca": 5.44, "Li": 1.81}, "method": "Learned potentials made this structure. NEP89 quenched the two films, and PET-MAD relaxed them, and then, with every mass set to 25 u, melted the middle of the stack at 5000 K, held it at 3200 K for 4.5 ps, cooled it to 1400 K in 9 ps and then to 100 K, and relaxed it. r²SCAN at 500 eV (PAW, Γ point, dipole correction) then relaxed it for up to 12 steps, towards 0.12 eV/Å. Atoms tagged 0 stayed where the potentials put them, and those tagged 2 moved as one body. The undoped stacks' and crystalline oxides' values were calculated beforehand in the DFT code, with the same PAW files. A threshold shift is the vacuum step of a blank, which is the same stack with a layer of HfO₂, less this stack's.", "check_against_measurements": "This method missed its check: for six elements, differences between mean shifts were 0.32 V off, where 0.25 was allowed and predicting no change gives 0.44. That supports a large change's direction, and not its size. The other quantities are unchecked. No measured shift was compared for Ca. No measured shift was compared for Li.", "limits": "There is no silicon channel, gate metal or fixed charge, and the layer was put at the interface by hand. The potentials have no explicit long-range electrostatics. PET-MAD's energies favour large dipoles more than r²SCAN's do, so it probably exaggerates differences between layers. The slab's free faces can set its gap. The melt's height is fixed by an assumed volume for each oxide, which the added thickness mostly repeats.", "note": "This is one small glass. Its step scatters from glass to glass by 0.6 to 1.2 V, depending on the layer, so only the mean of many is a prediction. A state's shares are as the DFT code divides it among the atoms, and another division would give other shares.", "zero_of_the_shifts": "The blank only adds HfO₂ to HfO₂, which should shift nothing, yet its vacuum step lies 0.26 ± 0.05 V from that of the stack with no layer, for an unknown cause. So the zero of these shifts is unsure by about that much, and those from the blank were mostly more negative than the measured ones.", "threshold_shift_of_all_cells_V": {"mean": -0.834, "standard_error": 0.082, "cells": 124, "mean_from_the_stack_with_no_layer": -0.563}, "r2SCAN": {"vacuum_step_hafnia_less_silica_eV": -0.809, "slab_gap_eV": 4.446, "highest_filled_state_shares": {"Si": 0.04, "O": 0.94, "Hf": 0.0, "Li": 0.0, "Ca": 0.01}, "lowest_empty_state_shares": {"Si": 0.0, "O": 0.4, "Hf": 0.6, "Li": 0.0, "Ca": 0.0}, "threshold_shift_V": -0.587, "largest_force_left_eV_per_angstrom": 0.553, "dopants": {"Ca": {"effective_coordination_number": 4.94, "oxygen_bond_angstrom": 2.32, "share_of_its_oxygens_on_Si": 0.5, "share_of_its_oxygens_on_Hf": 0.77}, "Li": {"effective_coordination_number": 2.84, "oxygen_bond_angstrom": 1.937, "share_of_its_oxygens_on_Si": 0.8, "share_of_its_oxygens_on_Hf": 0.2}}, "Si_O_Si_bridges": 40, "oxygens_on_one_Si": 17, "O_O_bonds": 0}, "structure_from_the_learned_potentials": {"cell_angstrom": [10.5, 10.5, 28.0], "elements": "Si O O Si O O O O O O O O O O Si O O O O Si O Si O Si O O O Si O O Si O Si Si O O O O O Si O O Si Si Si Si Si O O O O O O Si Si O O O Si Si Si Si O O O O O O Si Si O O O O Hf O O Hf Hf O O Hf O O O O O Hf Hf O O Hf Hf O O Hf O O O O O Hf O O O Hf Hf Hf O O Hf O O O Hf O O O O O O O O Hf O Hf Hf Hf Hf O O O O O O O O Hf Hf Hf Hf O O O Li O Ca O Ca O O Ca Li Ca Ca Ca O O O", "tags": "100111110011010010000000101011011001100100010100000110010011110011111001221221222221111112221121211121212221121212221122112211212111221212221111111111111111111", "positions_angstrom": [[6.038, 5.648, 9.812], [6.033, 1.217, 6.308], [3.886, 8.082, 8.623], [4.801, 2.76, 17.134], [1.422, 1.921, 12.548], [2.31, 7.691, 14.018], [10.162, 10.289, 10.021], [9.413, 3.976, 11.655], [4.447, 2.524, 8.034], [1.002, 2.716, 5.271], [1.09, 8.497, 16.883], [7.68, 9.624, 10.064], [8.086, 0.843, 7.993], [1.454, 8.036, 9.754], [3.244, 1.565, 8.564], [6.092, 9.52, 7.84], [0.348, 6.116, 12.333], [9.304, 9.105, 8.042], [6.905, 5.936, 6.036], [1.547, 9.244, 5.874], [5.449, 5.414, 8.286], [9.769, 4.477, 8.503], [0.288, 3.91, 7.403], [2.596, 6.413, 5.998], [4.62, 8.454, 12.794], [10.462, 9.365, 5.595], [9.392, 7.728, 10.325], [6.982, 0.121, 7.01], [8.304, 0.782, 13.49], [4.772, 5.686, 10.811], [2.14, 1.703, 5.886], [1.663, 4.123, 11.173], [7.083, 1.381, 12.599], [4.805, 9.402, 8.811], [7.857, 9.764, 5.941], [8.942, 3.254, 9.194], [3.372, 0.171, 12.114], [8.753, 5.523, 7.813], [1.642, 5.239, 5.399], [2.417, 2.659, 11.54], [5.622, 3.816, 6.135], [9.032, 7.354, 5.979], [8.516, 5.862, 6.249], [7.869, 8.128, 10.783], [4.952, 2.414, 6.483], [0.16, 8.718, 10.476], [9.152, 8.893, 6.407], [4.192, 6.049, 5.978], [2.104, 0.169, 5.333], [2.278, 7.878, 5.292], [9.487, 4.816, 5.388], [2.743, 2.056, 10.018], [6.485, 2.505, 13.598], [5.515, 5.344, 6.65], [2.284, 7.912, 8.375], [5.05, 9.328, 10.418], [2.138, 6.531, 7.552], [2.01, 1.713, 7.522], [8.786, 10.241, 9.058], [3.834, 8.186, 14.264], [0.226, 4.916, 11.284], [8.243, 3.44, 10.647], [3.814, 0.082, 8.401], [1.738, 9.137, 7.478], [0.01, 5.284, 9.698], [5.874, 8.41, 17.094], [6.818, 7.079, 10.018], [3.765, 3.07, 12.304], [4.696, 9.888, 11.929], [0.465, 4.179, 5.813], [3.65, 2.209, 5.536], [6.981, 4.453, 10.441], [7.36, 10.133, 22.663], [2.112, 3.122, 22.68], [10.313, 9.975, 16.657], [2.113, 10.126, 22.668], [4.556, 6.619, 22.729], [2.179, 8.352, 18.569], [5.985, 3.122, 21.189], [9.8, 3.126, 22.726], [7.36, 3.129, 22.656], [0.74, 10.127, 21.196], [9.802, 6.629, 22.72], [6.522, 2.903, 16.611], [6.027, 0.202, 12.36], [7.733, 8.214, 12.346], [4.231, 1.782, 15.9], [4.936, 10.246, 16.678], [7.465, 4.946, 18.623], [2.112, 6.629, 22.679], [4.556, 3.117, 22.724], [0.742, 3.128, 21.205], [10.242, 2.946, 17.249], [8.753, 1.125, 17.003], [10.125, 4.877, 20.911], [5.082, 6.42, 16.905], [2.149, 8.374, 20.717], [0.882, 10.095, 19.041], [3.432, 6.951, 17.819], [0.961, 1.258, 16.833], [7.397, 8.376, 20.712], [8.359, 5.191, 15.064], [10.123, 8.378, 20.905], [1.052, 6.751, 19.103], [2.152, 4.879, 20.724], [8.655, 8.377, 22.294], [3.404, 1.369, 22.302], [7.297, 1.601, 18.578], [7.235, 5.708, 16.643], [7.398, 4.884, 20.708], [2.167, 1.259, 18.576], [4.555, 10.119, 22.727], [9.057, 3.293, 15.368], [9.802, 10.127, 22.719], [8.652, 1.377, 22.291], [7.395, 1.378, 20.705], [8.811, 8.776, 17.209], [6.032, 6.518, 18.943], [10.124, 1.38, 20.907], [4.869, 1.37, 20.905], [8.606, 6.56, 18.847], [7.186, 5.376, 13.656], [4.874, 4.873, 20.914], [3.404, 8.369, 22.302], [6.228, 3.284, 19.154], [7.38, 8.229, 18.53], [8.652, 4.877, 22.294], [0.412, 7.67, 13.655], [5.986, 10.123, 21.194], [0.884, 2.868, 18.993], [6.855, 10.12, 19.059], [10.194, 9.516, 14.664], [2.148, 1.382, 20.717], [4.872, 8.371, 20.911], [0.493, 4.676, 16.9], [7.362, 6.628, 22.673], [3.467, 2.723, 18.198], [0.743, 6.628, 21.202], [5.991, 6.623, 21.199], [3.407, 4.87, 22.307], [7.554, 1.831, 15.344], [7.667, 2.032, 11.207], [8.692, 3.32, 18.464], [4.658, 7.002, 14.996], [3.171, 4.943, 10.356], [5.433, 1.294, 17.92], [10.361, 0.479, 12.712], [6.605, 0.074, 15.534], [2.379, 4.825, 18.395], [4.597, 4.458, 16.916], [0.479, 8.928, 12.04], [10.203, 6.738, 17.319], [4.972, 7.472, 11.228], [5.437, 4.438, 12.806], [3.307, 1.383, 13.968], [7.719, 8.919, 14.432], [9.601, 6.761, 14.904], [3.36, 10.07, 18.06], [3.851, 9.618, 15.034]]}, "structure_after_r2SCAN": {"cell_angstrom": [10.5, 10.5, 28.0], "elements": "Si O O Si O O O O O O O O O O Si O O O O Si O Si O Si O O O Si O O Si O Si Si O O O O O Si O O Si Si Si Si Si O O O O O O Si Si O O O Si Si Si Si O O O O O O Si Si O O O O Hf O O Hf Hf O O Hf O O O O O Hf Hf O O Hf Hf O O Hf O O O O O Hf O O O Hf Hf Hf O O Hf O O O Hf O O O O O O O O Hf O Hf Hf Hf Hf O O O O O O O O Hf Hf Hf Hf O O O Li O Ca O Ca O O Ca Li Ca Ca Ca O O O", "tags": "100111110011010010000000101011011001100100010100000110010011110011111001221221222221111112221121211121212221121212221122112211212111221212221111111111111111111", "positions_angstrom": [[6.033, 5.674, 9.824], [6.033, 1.217, 6.308], [3.886, 8.082, 8.623], [4.997, 2.547, 16.619], [1.323, 1.873, 12.412], [2.473, 7.514, 13.682], [10.186, 10.268, 9.987], [9.395, 3.921, 11.642], [4.447, 2.524, 8.034], [1.002, 2.716, 5.271], [1.269, 8.279, 16.328], [7.715, 9.666, 10.087], [8.086, 0.843, 7.993], [1.43, 7.965, 9.728], [3.244, 1.565, 8.564], [6.092, 9.52, 7.84], [0.322, 6.066, 12.32], [9.304, 9.105, 8.042], [6.905, 5.936, 6.036], [1.547, 9.244, 5.874], [5.449, 5.414, 8.286], [9.769, 4.477, 8.503], [0.288, 3.91, 7.403], [2.596, 6.413, 5.998], [4.902, 8.415, 12.773], [10.462, 9.365, 5.595], [9.352, 7.703, 10.261], [6.982, 0.121, 7.01], [8.21, 0.667, 13.077], [4.931, 5.603, 10.992], [2.14, 1.703, 5.886], [1.7, 4.152, 11.187], [6.952, 1.4, 12.337], [4.805, 9.402, 8.811], [7.857, 9.764, 5.941], [9.048, 3.19, 9.169], [3.156, -0.267, 12.141], [8.753, 5.523, 7.813], [1.642, 5.239, 5.399], [2.393, 2.659, 11.519], [5.622, 3.816, 6.135], [9.032, 7.354, 5.979], [8.516, 5.862, 6.249], [7.834, 8.13, 10.699], [4.952, 2.414, 6.483], [0.133, 8.659, 10.398], [9.152, 8.893, 6.407], [4.192, 6.049, 5.978], [2.104, 0.169, 5.333], [2.278, 7.878, 5.292], [9.487, 4.816, 5.388], [2.771, 2.019, 10.039], [6.667, 2.575, 13.434], [5.515, 5.344, 6.65], [2.284, 7.912, 8.375], [5.128, 9.382, 10.367], [2.138, 6.531, 7.552], [2.01, 1.713, 7.522], [8.795, 10.257, 9.044], [3.969, 7.948, 14.062], [0.218, 4.876, 11.266], [8.234, 3.444, 10.547], [3.814, 0.082, 8.401], [1.738, 9.137, 7.478], [0.003, 5.276, 9.704], [6.249, 8.061, 16.434], [6.804, 7.122, 9.907], [3.678, 2.916, 12.448], [4.625, 9.762, 11.848], [0.465, 4.179, 5.813], [3.65, 2.209, 5.536], [7.149, 4.558, 10.226], [7.5, 9.978, 22.127], [2.253, 2.967, 22.144], [10.544, 9.89, 16.42], [2.253, 9.972, 22.132], [4.696, 6.464, 22.193], [2.375, 8.164, 18.005], [6.125, 2.967, 20.653], [9.94, 2.971, 22.19], [7.5, 2.974, 22.12], [0.88, 9.972, 20.66], [9.942, 6.474, 22.184], [6.757, 2.611, 16.246], [5.685, 0.445, 12.255], [7.707, 8.139, 12.27], [4.454, 1.45, 15.492], [5.255, 10.014, 16.464], [7.72, 4.732, 18.127], [2.252, 6.474, 22.143], [4.696, 2.962, 22.188], [0.882, 2.973, 20.669], [10.455, 2.813, 16.724], [9.043, 0.985, 16.603], [10.265, 4.722, 20.375], [5.306, 6.16, 16.445], [2.289, 8.22, 20.18], [0.999, 9.97, 18.417], [3.651, 6.745, 17.326], [1.267, 1.172, 16.283], [7.537, 8.221, 20.175], [8.474, 5.072, 14.434], [10.263, 8.223, 20.369], [1.223, 6.601, 18.572], [2.292, 4.724, 20.187], [8.795, 8.222, 21.757], [3.544, 1.214, 21.766], [7.442, 1.461, 18.047], [7.494, 5.4, 16.146], [7.538, 4.73, 20.171], [2.432, 1.157, 18.055], [4.696, 9.964, 22.191], [9.254, 3.174, 14.908], [9.942, 9.972, 22.183], [8.792, 1.222, 21.754], [7.536, 1.223, 20.169], [9.024, 8.649, 16.853], [6.214, 6.305, 18.409], [10.264, 1.225, 20.37], [5.009, 1.215, 20.369], [8.788, 6.392, 18.401], [7.061, 5.494, 13.293], [5.014, 4.718, 20.378], [3.544, 8.214, 21.766], [6.404, 3.186, 18.632], [7.566, 8.01, 18.05], [8.792, 4.722, 21.758], [0.551, 7.696, 13.564], [6.126, 9.968, 20.658], [1.078, 2.716, 18.48], [6.811, 9.9, 18.401], [10.333, 9.536, 14.414], [2.288, 1.227, 20.181], [5.012, 8.216, 20.375], [0.701, 4.547, 16.386], [7.502, 6.473, 22.136], [3.617, 2.699, 17.631], [0.883, 6.473, 20.666], [6.131, 6.468, 20.663], [3.548, 4.715, 21.771], [7.839, 1.646, 14.917], [7.53, 2.052, 10.965], [8.912, 3.125, 17.992], [4.749, 6.586, 14.53], [3.152, 5.385, 10.74], [5.501, 1.201, 17.607], [10.295, 0.414, 12.399], [6.875, -0.069, 15.359], [2.464, 4.696, 17.907], [4.856, 4.189, 16.094], [0.468, 8.843, 11.948], [10.316, 6.569, 16.84], [6.128, 6.923, 12.36], [5.126, 4.32, 13.376], [3.006, 1.103, 13.879], [7.84, 8.619, 14.475], [9.525, 6.771, 14.599], [3.572, 9.9, 17.799], [4.012, 9.177, 15.091]]}, "run_times": ["melt and quench of 2 cells with the learned potential PET-MAD, 64 runs (159 atoms): 1,928 to 5,851 s each on 4 vCPUs (AMD EPYC, Intel Xeon).", "r²SCAN relaxation, 124 runs (159 atoms): 124 to 1,254 s each on 16 vCPUs (AMD EPYC, Intel Xeon).", "HSE06 single point, 4 runs (159 atoms): 362 to 1,818 s each on 16 vCPUs (AMD EPYC, Intel Xeon)."]}